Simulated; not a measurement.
{"formula": "Nb2Ru", "space_group": "P-3m1", "property": "Bader charges", "method": {"name": "r²SCAN, with Bader's analysis of the density", "program": "our DFT code", "known_error": "In our tests on over 100 crystals, our DFT code's and VASP's mean charges of an element differed by 0.01 e in the median, and by about 0.3 e at most, in perchlorates, where our DFT code's match a calculation with all the electrons."}, "notes": ["Sites are numbered by element in the order of the structure's list, and are given only where an element's atoms differ by 0.05 e or more.", "A Bader charge is not an oxidation state: in a salt it's usually smaller, and in an alloy it also counts how the atoms share the space.", "Our own script averages the atoms' charges, and gives any maximum of the density on a bond between two like atoms of a non-metal or metalloid to those atoms.", "Electrons between the atoms, as in an electride, count as an atom's unless the density has a maximum there."], "structure": {"cell": {"a": 4.529, "c": 5.524}, "sites": [["Nb", "1a", 0, 0, 0], ["Nb", "1b", 0, 0, 0.5], ["Nb", "2d", "1/3", "2/3", 0.1674], ["Ru", "2d", "1/3", "2/3", 0.6627]], "relaxed_in": "r²SCAN", "starting_structure": "a calculated one from the Open Quantum Materials Database"}, "values": {"mean_charges_e": {"Nb": 0.67, "Ru": -1.33}, "charges_of_unlike_sites_e": {"Nb1": 0.1, "Nb2": 0.91, "Nb3": 0.83}, "mean_basin_volumes_Å3": {"Nb": 14.8, "Ru": 19.5}}, "ground_state": {"method": "r²SCAN", "program": "our DFT code", "energy_above_hull_meV_per_atom": 0, "magnetic_order": "none"}, "run_times": {"this_property": ["Our DFT code, r²SCAN single point with Bader charges (6 atoms, 972 k-points): 11 s on 4 vCPUs (AMD EPYC)."]}}